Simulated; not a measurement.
{"formula": "Sc2MgPd2Zn2", "space_group": "C2/m", "property": "orbital make-up of the electronic states", "method": {"name": "r²SCAN, with Löwdin's projections of the states", "program": "our DFT code", "known_error": "In our tests on 61 crystals, our DFT code and VASP agreed within 0.05 eV on a centre and 1 point on a share nine times in ten, but another choice of orbitals often changes a share by 10 to 60% of itself, and typically moves a centre by 0.1 eV, or by 0.3 for an early metal's d and 0.7 for a metal's p."}, "notes": ["Our DFT code projects the states on free atoms' orbitals, made orthogonal by Löwdin's method, and our own script averages over energy, so counts and shares are approximate.", "A shell's centre is the mean energy of the middle 80% of its filled states, over all its element's atoms, and its marks are the means around their 10% and 90% points. Its count includes its share of the bonds, so a formally empty shell has one too.", "In our tests against measurement (in arXiv:1505.05245 and arXiv:2007.11150), r²SCAN put the d states of Zn and Cd 1.6 to 3.2 eV too high.", "Energies are from the Fermi level, and states are counted down to −12 eV, or −17 for Sc 3d and Zn 3d. A shell may have gaps between its marks, so its centre is a mean and needn't be a level. Weight in a distant band can pull a mark far out, and the centre too.", "Densities of states are of both spins, and are converged to about 5%, except beside narrow peaks and in dips. Those at the Fermi level are averaged over about 0.1 eV, so beside a steep edge they take in its tail.", "The d shell of Sc is wide enough to take in part of the neighbours' states, so its weight in the filled states and at the Fermi level can be too high."], "caution": "Some of these results are doubtful; see the notes after them.", "values": {"filled_shells": {"Sc 3d": {"electrons_per_atom": 1.9, "centre_eV": -1.9, "lower_mark_eV": -4.8, "upper_mark_eV": -0.2}, "Pd 4d": {"electrons_per_atom": 9.4, "centre_eV": -3.59, "lower_mark_eV": -4.5, "upper_mark_eV": -2.7}, "Zn 3d": {"electrons_per_atom": 10.0, "centre_eV": -7.38, "lower_mark_eV": -7.6, "upper_mark_eV": -7.1}}, "states_at_the_fermi_level_per_eV_per_atom": 0.56, "mean_states_per_eV_per_atom_in_ranges_from_the_fermi_level": {"−1.5 to 0 eV": 0.47, "−0.3 to 0 eV": 0.56, "0 to 0.3 eV": 0.58, "0 to 1.5 eV": 0.6}, "shares_at_the_fermi_level_percent": {"Sc 3d": 52, "Pd 4d": 6, "Zn 3d": 1, "the rest": 42}, "states_at_the_fermi_level_per_eV_per_atom_of_its_element": {"Sc 3d": 1.01, "Pd 4d": 0.11, "Zn 3d": 0.01}}, "structure": {"cell": {"a": 9.1, "b": 4.292, "c": 6.604, "beta": 108.95}, "sites": [["Sc", "4i", 0.3613, 0, 0.2416], ["Mg", "2a", 0, 0, 0], ["Pd", "4i", 0.3487, 0, 0.7991], ["Zn", "4i", 0.1219, 0, 0.442]], "relaxed_in": "r²SCAN", "starting_structure": "a calculated one from the Alexandria database"}, "ground_state": {"method": "r²SCAN", "program": "our DFT code", "energy_above_hull_meV_per_atom": 39, "magnetic_order": "none"}, "notes_on_the_results": {"notes": ["Within 1.5 eV of the Fermi level the density of states, per eV and atom and averaged over about 0.1 eV, is highest (0.81) at the upper end of that range. Within 1.5 eV of the Fermi level it is lowest (0.38) at −1.45 eV.", "The rest of the states lies in shells that aren't named, such as most elements' outer s, or in no orbital, as between the atoms. At the Fermi level it is so large that the named shells are a poor description. Most metals' empty p shells aren't projected on, so their neighbours' counts and shares take in part of that weight."]}, "run_times": {"this_property": ["Our DFT code, r²SCAN single point with density of states (7 atoms, 486 k-points, 3,179-point k-mesh for the density of states): 26 s on 16 vCPUs (AMD EPYC)."]}}